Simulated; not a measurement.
{"formula": "Sb4O5F2", "space_group": "P2_1/c", "property": "infrared spectrum", "method": {"name": "r²SCAN+rVV10, from the harmonic vibrations at Γ and the Born charges, with the response to a field in r²SCAN", "program": "dft", "known_error": "In our tests of r²SCAN on 200 measured infrared and Raman lines of 41 crystals, half of the frequencies were within 1.6% and nine in ten within 7%, soft ones worst, but no intensity was compared with a measurement."}, "notes": ["By symmetry, the optical modes are 15Ag + 15Bg, seen in Raman spectra alone; and 17Au + 16Bu, seen in infrared spectra alone.", "Only a few kinds of bond are examined in naming a mode's motion, so it may also stretch others.", "The lines are at their harmonic, transverse frequencies, and a negative one is imaginary. Stability away from Γ wasn't calculated. Intensities are areas, averaged over directions and for a mole of the formula as it's written. A relative one has the largest as 100, and is null where symmetry forbids the line. Brackets give the direction of the field that is absorbed. Only the main shares of the kinetic energy are given.", "The values leave out spin–orbit coupling.", "The remaining notes are on the crystal's structure and ground state.", "The gap in r²SCAN+rVV10 is typically 20 to 30% too narrow, by our tests."], "caution": "Some of these results are doubtful; see the notes after them.", "structure": {"cell": {"a": 5.739, "b": 5.067, "c": 13.383, "beta": 95.21}, "sites": [["Sb", "4e", 0.1976, 0.2244, 0.5555], ["Sb", "4e", 0.2431, 0.5843, 0.7981], ["O", "2a", 0, 0, 0], ["O", "4e", 0.0706, 0.0157, 0.4164], ["O", "4e", 0.0987, 0.1795, 0.2051], ["F", "4e", 0.457, 0.212, 0.3616]], "relaxed_in": "r²SCAN+rVV10", "starting_structure": "a calculated one from the Materials Project"}, "values": {"infrared_active_lines": 33, "strongest_line_cm-1": null, "as_calculated_for_the_unstable_structure": {"strongest_line_cm-1": 510, "its_intensity_km_per_mol": 1490, "total_intensity_km_per_mol": 8748, "highest_polar_longitudinal_frequency_cm-1": 919, "lines": [{"frequency_cm-1": -93, "symmetry": "Bu (⊥ b)", "relative_intensity": 0, "raman_active": false, "kinetic_energy": "O 88%"}, {"frequency_cm-1": -92, "symmetry": "Au (∥ b)", "relative_intensity": 0, "raman_active": false, "kinetic_energy": "O 89%"}, {"frequency_cm-1": 39, "symmetry": "Bg", "relative_intensity": null, "raman_active": true, "kinetic_energy": "Sb 85%"}, {"frequency_cm-1": 53, "symmetry": "Bu (⊥ b)", "relative_intensity": 1, "raman_active": false, "kinetic_energy": "Sb 81%"}, {"frequency_cm-1": 54, "symmetry": "Ag", "relative_intensity": null, "raman_active": true, "kinetic_energy": "Sb 74%, F 21%"}, {"frequency_cm-1": 56, "symmetry": "Au (∥ b)", "relative_intensity": 0, "raman_active": false, "kinetic_energy": "Sb 73%, O 24%"}, {"frequency_cm-1": 70, "symmetry": "Bu (⊥ b)", "relative_intensity": 9, "raman_active": false, "kinetic_energy": "Sb 69%, F 23%"}, {"frequency_cm-1": 74, "symmetry": "Au (∥ b)", "relative_intensity": 0, "raman_active": false, "kinetic_energy": "O 44%, F 38%, Sb 18%"}, {"frequency_cm-1": 83, "symmetry": "Bg", "relative_intensity": null, "raman_active": true, "kinetic_energy": "Sb 79%"}, {"frequency_cm-1": 83, "symmetry": "Ag", "relative_intensity": null, "raman_active": true, "kinetic_energy": "Sb 87%"}, {"frequency_cm-1": 84, "symmetry": "Au (∥ b)", "relative_intensity": 0, "raman_active": false, "kinetic_energy": "Sb 67%, F 17%, O 16%"}, {"frequency_cm-1": 86, "symmetry": "Bg", "relative_intensity": null, "raman_active": true, "kinetic_energy": "Sb 59%, F 32%"}, {"frequency_cm-1": 111, "symmetry": "Au (∥ b)", "relative_intensity": 0, "raman_active": false, "kinetic_energy": "Sb 87%"}, {"frequency_cm-1": 117, "symmetry": "Ag", "relative_intensity": null, "raman_active": true, "kinetic_energy": "F 62%, O 29%"}, {"frequency_cm-1": 118, "symmetry": "Bu (⊥ b)", "relative_intensity": 11, "raman_active": false, "kinetic_energy": "F 61%, Sb 22%, O 17%"}, {"frequency_cm-1": 124, "symmetry": "Ag", "relative_intensity": null, "raman_active": true, "kinetic_energy": "Sb 79%"}, {"frequency_cm-1": 135, "symmetry": "Bg", "relative_intensity": null, "raman_active": true, "kinetic_energy": "F 61%, Sb 30%"}, {"frequency_cm-1": 143, "symmetry": "Au (∥ b)", "relative_intensity": 5, "raman_active": false, "kinetic_energy": "Sb 65%, F 23%"}, {"frequency_cm-1": 146, "symmetry": "Bu (⊥ b)", "relative_intensity": 0, "raman_active": false, "kinetic_energy": "Sb 51%, O 39%"}, {"frequency_cm-1": 161, "symmetry": "Ag", "relative_intensity": null, "raman_active": true, "kinetic_energy": "Sb 79%"}, {"frequency_cm-1": 169, "symmetry": "Ag", "relative_intensity": null, "raman_active": true, "kinetic_energy": "F 57%, O 26%, Sb 17%"}, {"frequency_cm-1": 172, "symmetry": "Au (∥ b)", "relative_intensity": 0, "raman_active": false, "kinetic_energy": "F 47%, Sb 47%"}, {"frequency_cm-1": 180, "symmetry": "Bu (⊥ b)", "relative_intensity": 12, "raman_active": false, "kinetic_energy": "F 61%, Sb 34%"}, {"frequency_cm-1": 182, "symmetry": "Bg", "relative_intensity": null, "raman_active": true, "kinetic_energy": "Sb 82%"}, {"frequency_cm-1": 191, "symmetry": "Au (∥ b)", "relative_intensity": 5, "raman_active": false, "kinetic_energy": "F 46%, Sb 28%, O 26%"}, {"frequency_cm-1": 193, "symmetry": "Bg", "relative_intensity": null, "raman_active": true, "kinetic_energy": "F 58%, Sb 28%"}, {"frequency_cm-1": 197, "symmetry": "Bu (⊥ b)", "relative_intensity": 3, "raman_active": false, "kinetic_energy": "O 46%, Sb 38%, F 16%"}, {"frequency_cm-1": 203, "symmetry": "Bg", "relative_intensity": null, "raman_active": true, "kinetic_energy": "Sb 60%, O 26%"}, {"frequency_cm-1": 211, "symmetry": "Ag", "relative_intensity": null, "raman_active": true, "kinetic_energy": "Sb 68%, O 24%"}, {"frequency_cm-1": 222, "symmetry": "Au (∥ b)", "relative_intensity": 1, "raman_active": false, "kinetic_energy": "Sb 57%, O 27%, F 15%"}, {"frequency_cm-1": 224, "symmetry": "Bu (⊥ b)", "relative_intensity": 20, "raman_active": false, "kinetic_energy": "Sb 68%, O 24%"}, {"frequency_cm-1": 227, "symmetry": "Ag", "relative_intensity": null, "raman_active": true, "kinetic_energy": "O 45%, Sb 35%, F 20%"}, {"frequency_cm-1": 241, "symmetry": "Ag", "relative_intensity": null, "raman_active": true, "kinetic_energy": "O 50%, Sb 30%, F 19%"}, {"frequency_cm-1": 259, "symmetry": "Bg", "relative_intensity": null, "raman_active": true, "kinetic_energy": "Sb 71%, O 24%"}, {"frequency_cm-1": 263, "symmetry": "Bu (⊥ b)", "relative_intensity": 54, "raman_active": false, "kinetic_energy": "O 81%"}, {"frequency_cm-1": 266, "symmetry": "Au (∥ b)", "relative_intensity": 4, "raman_active": false, "kinetic_energy": "O 83%"}, {"frequency_cm-1": 270, "symmetry": "Bg", "relative_intensity": null, "raman_active": true, "kinetic_energy": "O 59%, Sb 40%"}, {"frequency_cm-1": 275, "symmetry": "Ag", "relative_intensity": null, "raman_active": true, "kinetic_energy": "Sb 83%"}, {"frequency_cm-1": 297, "symmetry": "Bu (⊥ b)", "relative_intensity": 5, "raman_active": false, "kinetic_energy": "O 87%"}, {"frequency_cm-1": 297, "symmetry": "Bg", "relative_intensity": null, "raman_active": true, "kinetic_energy": "O 61%, Sb 27%"}, {"frequency_cm-1": 305, "symmetry": "Bg", "relative_intensity": null, "raman_active": true, "kinetic_energy": "O 49%, F 36%"}, {"frequency_cm-1": 313, "symmetry": "Au (∥ b)", "relative_intensity": 12, "raman_active": false, "kinetic_energy": "O 79%"}, {"frequency_cm-1": 331, "symmetry": "Bu (⊥ b)", "relative_intensity": 61, "raman_active": false, "kinetic_energy": "F 50%, O 40%"}, {"frequency_cm-1": 333, "symmetry": "Ag", "relative_intensity": null, "raman_active": true, "kinetic_energy": "O 43%, F 41%, Sb 16%"}, {"frequency_cm-1": 342, "symmetry": "Au (∥ b)", "relative_intensity": 13, "raman_active": false, "kinetic_energy": "O 44%, F 42%"}, {"frequency_cm-1": 401, "symmetry": "Bu (⊥ b)", "relative_intensity": 9, "raman_active": false, "kinetic_energy": "O 56%, F 33%"}, {"frequency_cm-1": 402, "symmetry": "Au (∥ b)", "relative_intensity": 2, "raman_active": false, "kinetic_energy": "O 57%, F 32%"}, {"frequency_cm-1": 406, "symmetry": "Ag", "relative_intensity": null, "raman_active": true, "kinetic_energy": "O 47%, F 41%"}, {"frequency_cm-1": 414, "symmetry": "Bg", "relative_intensity": null, "raman_active": true, "kinetic_energy": "F 48%, O 40%"}, {"frequency_cm-1": 477, "symmetry": "Bu (⊥ b)", "relative_intensity": 94, "raman_active": false, "kinetic_energy": "O 89%", "motion": "stretches Sb–O"}, {"frequency_cm-1": 510, "symmetry": "Au (∥ b)", "relative_intensity": 100, "raman_active": false, "kinetic_energy": "O 89%", "motion": "stretches Sb–O"}, {"frequency_cm-1": 517, "symmetry": "Ag", "relative_intensity": null, "raman_active": true, "kinetic_energy": "O 94%", "motion": "stretches Sb–O"}, {"frequency_cm-1": 543, "symmetry": "Bg", "relative_intensity": null, "raman_active": true, "kinetic_energy": "O 94%", "motion": "stretches Sb–O"}, {"frequency_cm-1": 586, "symmetry": "Bu (⊥ b)", "relative_intensity": 48, "raman_active": false, "kinetic_energy": "O 91%", "motion": "stretches Sb–O"}, {"frequency_cm-1": 613, "symmetry": "Au (∥ b)", "relative_intensity": 0, "raman_active": false, "kinetic_energy": "O 93%", "motion": "stretches Sb–O"}, {"frequency_cm-1": 629, "symmetry": "Ag", "relative_intensity": null, "raman_active": true, "kinetic_energy": "O 96%", "motion": "stretches Sb–O"}, {"frequency_cm-1": 648, "symmetry": "Au (∥ b)", "relative_intensity": 3, "raman_active": false, "kinetic_energy": "O 93%", "motion": "stretches Sb–O"}, {"frequency_cm-1": 689, "symmetry": "Bu (⊥ b)", "relative_intensity": 32, "raman_active": false, "kinetic_energy": "O 94%", "motion": "stretches Sb–O"}, {"frequency_cm-1": 705, "symmetry": "Bg", "relative_intensity": null, "raman_active": true, "kinetic_energy": "O 93%", "motion": "stretches Sb–O"}, {"frequency_cm-1": 713, "symmetry": "Ag", "relative_intensity": null, "raman_active": true, "kinetic_energy": "O 96%", "motion": "stretches Sb–O"}, {"frequency_cm-1": 721, "symmetry": "Bg", "relative_intensity": null, "raman_active": true, "kinetic_energy": "O 96%", "motion": "stretches Sb–O"}, {"frequency_cm-1": 871, "symmetry": "Bu (⊥ b)", "relative_intensity": 31, "raman_active": false, "kinetic_energy": "O 95%", "motion": "stretches Sb–O"}, {"frequency_cm-1": 882, "symmetry": "Au (∥ b)", "relative_intensity": 49, "raman_active": false, "kinetic_energy": "O 94%", "motion": "stretches Sb–O"}]}}, "ground_state": {"method": "r²SCAN+rVV10", "program": "dft", "energy_above_hull_meV_per_atom": 45, "magnetic_order": "none"}, "notes_on_the_results": {"notes": ["The second strongest line, at 477 cm⁻¹, is 94% as strong as the strongest, so a small error could make them change places. No line or strength counts as a value, since the structure is unstable.", "The Born charges, as means over directions and each element's atoms, are 3.62 for Sb, −2.30 for O and −1.50 for F. A line's dipole needn't follow from the mean Born charges, since their principal values run from 2.64 to 4.83 for Sb, from −4.77 to −0.75 for O and from −2.20 to −1.05 for F.", "An imaginary frequency means that in r²SCAN+rVV10 the crystal would distort along that vibration. Moving the atoms along the vibration at 93i cm⁻¹ would lower the space group to Pc.", "The remaining notes are on the crystal's structure and ground state.", "Another structure of this formula, one from the Materials Project in space group Pnma, whose strongest bonds, judged by their lengths, form chains, lies 16 meV per atom below the crystal."]}, "run_times": {"this_property": ["r²SCAN+rVV10 finite-difference Γ-point phonons with their ground state (22 atoms, 24 k-points): 2.1 min on 16 vCPUs (AMD EPYC).", "r²SCAN DFPT permittivity and Born charges with their ground state (22 atoms, 24 k-points, further k-points of its own for the field's response): 27 s on 16 vCPUs (Intel Xeon).", "Together these used 42 vCPU-minutes."]}}